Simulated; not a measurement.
{"formula": "YUSi2O8", "space_group": "I-4m2", "property": "effective masses", "method": {"name": "r²SCAN+U without spin–orbit coupling or phonons, as the bare bands' conductivity masses, averaged over each edge's carriers at 300 K", "program": "The DFT code and BoltzTraP2 26.3.1"}, "notes": ["A carrier's mass is the harmonic mean over directions.", "The distance to the next band is the least at one k-point, among the states within 0.1 eV of the edge.", "The masses are averaged over magnetic domains.", "The moments are held in their order, which a real crystal may have lost at 300 K. Another order, even of nearly the same energy, can halve or double a heavy mass.", "Values are capped at 50 mₑ. A heavier mass is only rough, and the interpolation's noise can make it far too light.", "These masses can depend strongly on the U, and with the same U two codes differed by a quarter in one of our tests. Real carriers in such a crystal may hop as small polarons, which are left out.", "In reality an actinide's 5f bands are much changed by spin–orbit coupling and by correlation, which are left out, so the figures for any edge that is made of them are only a rough guide.", "The remaining notes are on the crystal's structure and ground state.", "The ground state's moments on uranium are the spins alone, without the orbital moments that spin–orbit coupling brings. The real moments on uranium, and their order, may be quite different, or they may vanish.", "In our tests on UO₂, CeO₂ and CeF₃, the gap in r²SCAN+U was about 1 to 3 eV too narrow (against the measured gaps in Chen and Kaltsoyannis, J. Phys. Chem. C 126, 11426, 2022; Lukens et al., Chemical Science, 2023; and Itoh et al., Journal of Luminescence, 2009).", "With spin–orbit coupling a gap in r²SCAN+U is usually too narrow, so it needn't be nearer the real one than the gap without.", "r²SCAN+U can choose the wrong magnetic order, or give one to a crystal that really has none."], "caution": "Some of these results are doubtful; see the notes after them.", "structure": {"cell": {"a": 6.882, "c": 6.164}, "sites": [["Y", "2a", 0, 0, 0], ["U", "2c", 0, 0.5, 0.25], ["Si", "2b", 0, 0, 0.5], ["Si", "2d", 0, 0.5, 0.75], ["O", "8i", 0.1839, 0, 0.668], ["O", "8i", 0.3224, 0, 0.0759]], "relaxed_in": "r²SCAN+U (U = 1 eV on uranium)", "starting_structure": "a calculated one from the Alexandria database"}, "values": {"electron_mass_mₑ": 35, "electron_masses_by_direction_mₑ": {"in the ab plane": 24, "along c": "over 50"}, "electron_density_of_states_mass_mₑ": 18, "effective_density_of_conduction_states_at_300_K_per_cm3": 2e+21, "distance_to_the_next_conduction_band_of_its_spin_eV": 0.16, "hole_mass_mₑ": 33, "hole_masses_by_direction_mₑ": {"in the ab plane": 36, "along c": 28}, "hole_density_of_states_mass_mₑ": 16, "effective_density_of_valence_states_at_300_K_per_cm3": 1.7e+21, "distance_to_the_next_valence_band_of_its_spin_eV": 0.71}, "ground_state": {"method": "r²SCAN+U", "program": "dft", "energy_above_hull_meV_per_atom": 10, "magnetic_order": "antiferromagnetic", "kind_of_order_is_decided_in_this_method": false}, "notes_on_the_results": {"notes": ["Electrons: 24.0 mₑ in the ab plane and 350 along c, with a harmonic mean of 34.8. Their density-of-states mass, with all bands and valleys, is 18.4 mₑ. At the edge's own wavevector, the next band of its spin lies 0.30 eV higher. Among the states within 0.1 eV of the edge, that vertical distance falls to about 0.16 eV.", "The gap of these bands, 1.65 eV, is well under HSE06's, 3.17, so their edges may be other states than the real ones, or have other shapes.", "The magnetic cell is twice as large as the crystal's primitive cell. That folds the bands, so the next band can be the same one, brought from another wavevector.", "The remaining notes are on the crystal's structure and ground state.", "The magnetic order is undecided, since the lowest states are too close to rank with confidence.", "The gap depends on the order: in r²SCAN+U and on the same k-points, another state, with a net moment of 1.0 μB per formula unit, has a gap that is 0.15 eV narrower."], "on_the_method": {"known_error": "We have no test on magnets or on bands as narrow as its electrons' and holes', whose masses depend strongly on the functional and the U, and whose real carriers often hop as small polarons."}}, "run_times": {"this_property": ["r²SCAN+U single point with band energies, 4 runs (24 atoms, 128 k-points, spin-polarised): from 1.8 min (bands at 47 k-points) to 4.6 min (bands at 320 k-points) on 16 vCPUs (Intel Xeon), summing to 13 min.", "BoltzTraP2, band interpolation and Boltzmann transport (24 atoms, 8 bands, 62 irreducible k-points): 4 s on 4 vCPUs (AMD EPYC).", "Together these used 3.5 vCPU-hours."]}}